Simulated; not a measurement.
{"formula": "Ag2PdCl4", "space_group": "Cmce", "property": "Bader charges", "method": {"name": "r²SCAN, with Bader's analysis of the density", "program": "our DFT code", "known_error": "In our tests on over 100 crystals, our DFT code's and VASP's mean charges of an element differed by 0.01 e in the median, and by about 0.3 e at most, in perchlorates, where our DFT code's match a calculation with all the electrons."}, "notes": ["A Bader charge is not an oxidation state: in a salt it's usually smaller, and in an alloy it also counts how the atoms share the space.", "Our own script averages the atoms' charges, and gives any maximum of the density on a bond between two like atoms of a non-metal or metalloid to those atoms.", "The remaining notes are on the crystal's structure and ground state.", "r²SCAN puts Cu's and Ag's filled d levels too high, so such a compound's gap is typically 1 to 2 eV too narrow, and can close."], "structure": {"cell": {"a": 10.109, "b": 8.076, "c": 8.1}, "sites": [["Ag", "8e", 0.25, 0.2247, 0.25], ["Pd", "4a", 0, 0, 0], ["Cl", "8d", 0.2295, 0, 0], ["Cl", "8f", 0, 0.1957, 0.7907]], "relaxed_in": "r²SCAN", "starting_structure": "a measured one from the Crystallography Open Database"}, "values": {"mean_charges_e": {"Ag": 0.63, "Pd": 0.69, "Cl": -0.49}, "mean_basin_volumes_Å3": {"Ag": 20.0, "Pd": 18.0, "Cl": 26.1}}, "ground_state": {"method": "r²SCAN", "program": "our DFT code", "energy_above_hull_meV_per_atom": 2, "magnetic_order": "none"}, "run_times": {"this_property": ["Our DFT code, r²SCAN single point with Bader charges (14 atoms, 128 k-points): 25 s on 4 vCPUs (AMD EPYC)."]}}